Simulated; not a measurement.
{"formula": "BaAgSeF", "space_group": "P4/nmm", "property": "point defect", "of": {"defect": "interstitial F"}, "method": {"name": "HSE06 supercell at one k-point, with the atoms held where r²SCAN left them after a search in PBEsol, and corrected for its size", "program": "VASP 6.6.1, with our DFT code for the band gap and the permittivities, and pydefect 0.10.1 for the correction"}, "notes": ["Charges from +1 to −1 were calculated, in a supercell of 48 atoms whose images lie 9.7 Å apart. There, at one mean-value k-point, away from Γ, VASP relaxed ten defect structures with PBEsol, and then, with r²SCAN, the best at each charge that the defect held. A relaxation stops, often at its first step in the second functional, once it is predicted to gain under 4 meV more in the first or 8 meV in the second, and that gain is counted. One that runs out of steps may have up to 50 meV left. The size correction (after Kumagai and Oba) uses a static permittivity of 12.7 to 14.8 by axis.", "Each charge's spin was chosen at a k-point that splits degenerate levels, and in PBEsol unless another came close there, so a higher one may be the true one. Only its likeliest places were calculated, so a lower one may have been missed. Only the nearest neighbours are listed, so longer bonds may be left out.", "The remaining notes are on the crystal's structure and ground state.", "r²SCAN puts Cu's and Ag's filled d levels too high, so such a compound's gap is typically 0.6 to 1.1 eV too narrow, and can close."], "values": {"host_band_gap_eV": 2.27, "stable_charges": [0, -1], "transition_levels": [{"charges": "0/-1", "above_valence_band_eV": 1.01, "below_conduction_band_eV": 1.26}]}, "structure": {"origin_choice": 2, "cell": {"a": 4.354, "c": 9.489}, "sites": [["Ag", "2a", 0.75, 0.25, 0], ["Ba", "2c", 0.25, 0.25, 0.3411], ["Se", "2c", 0.25, 0.25, 0.8185], ["F", "2b", 0.75, 0.25, 0.5]], "relaxed_in": "r²SCAN", "starting_structure": "a calculated one from the Materials Project"}, "ground_state": {"method": "r²SCAN", "program": "our DFT code", "energy_above_hull_meV_per_atom": 0, "magnetic_order": "none"}, "notes_on_the_results": {"notes": ["VASP then ran HSE06 on three of the defect's structures and on the perfect cell, with the atoms held. Those are the states that were stable in r²SCAN or might become so, and the hybrid hasn't tested any other charge. The valence-band top is the perfect cell's highest level, moved by r²SCAN's step from its k-point to the true top, and the gap of 2.3 eV is HSE06's by our DFT code.", "As the Fermi level rises through the gap, the defect's charge goes from 0 to −1. (0/−1) lies 1.01 eV above the valence-band top and 1.26 eV below the conduction-band bottom. No positive state was found to be stable in the gap.", "Counting from the valence-band top, the study from r²SCAN's energies, in the same gap, has (0/−1) at 1.19 eV.", "At a charge of −1, it has 1 Ag at 2.37 Å, 2 Ba at 2.42 Å, 1 F at 2.68 Å and 2 Se at 2.77 Å. At a charge of 0, with one unpaired electron and 52% of the atoms' spin on one Se, it has 4 F at 2.49 to 2.90 Å, 1 Se at 2.58 Å and 3 Ba at 2.68 to 2.74 Å, and one Se atom has moved 0.7 Å away from it."], "on_the_method": {"known_error": "This sort of defect wasn't checked systematically, but donors' levels deeper than 0.1 eV were 0.3 eV from measured ones on average, and anion vacancies' 0.5 eV."}}, "run_times": {"this_property": ["Our DFT code, r²SCAN single point (8 atoms, 64 k-points): 11 s on 4 vCPUs (AMD EPYC).", "Our DFT code, HSE06 single point (8 atoms, 64 k-points): 13 s on 16 vCPUs (AMD EPYC).", "Our DFT code, r²SCAN single point with band energies (8 atoms, 147 k-points, bands at 4 k-points): 11 s on 4 vCPUs (AMD EPYC).", "Our DFT code, r²SCAN DFPT Γ-point phonons, permittivity and Born charges with their ground state (8 atoms, 72 k-points, further k-points of its own for the field's response): 31 s on 16 vCPUs (AMD EPYC).", "pydefect, finite-size charge corrections, 21 runs: 2 to 7 s each on 4 vCPUs, summing to 64 s.", "Its runs, timed or not, include those on the perfect crystal, and the semilocal search for the defect's structures."]}}